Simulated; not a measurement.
{"formula": "Ba2AuP3", "space_group": "P2_1/c", "property": "electric field gradients and quadrupole couplings", "method": {"name": "r²SCAN+rVV10", "program": "dft", "known_error": "These runs use's own PAW data, which differ from the ground state's."}, "notes": ["The gradients are for atoms at rest. Vzz is the tensor's principal value of largest size. A coupling is the size of eQVzz/h, for the isotope's tabulated quadrupole moment Q (Stone, IAEA, INDC(NDS)-0833, 2021). A site's number counts its element's sites in the structure's order.", "Spin–orbit coupling is left out, which can move the gradients at and beside Au. In our tests it moved some heavy elements' by next to nothing, and Bi's in Bi₂Se₃ by over half."], "caution": "Some of these results are doubtful; see the notes after them.", "values": {"sites": {"Ba1": {"Vzz_1e21_V_per_m2": 1.96, "asymmetry": 0.7, "isotope": "137Ba", "quadrupole_coupling_size_MHz": 11.2, "highest_NQR_line_MHz": 6.04}, "Ba2": {"Vzz_1e21_V_per_m2": 3.25, "asymmetry": 0.75, "isotope": "137Ba", "quadrupole_coupling_size_MHz": 18.5, "highest_NQR_line_MHz": 10.1}, "Au": {"Vzz_1e21_V_per_m2": 41.9, "asymmetry": 0.3, "Vzz_axis": "at 89° to its shortest bond (to P)", "isotope": "197Au", "quadrupole_coupling_size_MHz": 554, "highest_NQR_line_MHz": 281}, "P1": {"Vzz_1e21_V_per_m2": 9.27, "asymmetry": 0.64}, "P2": {"Vzz_1e21_V_per_m2": -10.1, "asymmetry": 0.9}, "P3": {"Vzz_1e21_V_per_m2": -8.32, "asymmetry": 0.75}}}, "structure": {"cell": {"a": 6.516, "b": 7.207, "c": 13.066, "beta": 91.95}, "sites": [["Ba", "4e", 0.1238, 0.2342, 0.1706], ["Ba", "4e", 0.3363, 0.7416, 0.0598], ["Au", "4e", 0.3712, 0.5859, 0.3139], ["P", "4e", 0.1791, 0.1238, 0.9216], ["P", "4e", 0.1664, 0.073, 0.3982], ["P", "4e", 0.409, 0.5791, 0.8106]], "relaxed_in": "r²SCAN+rVV10", "starting_structure": "a guess, made by putting other elements into another crystal's structure, and relaxing or resizing it with learned potentials"}, "ground_state": {"method": "r²SCAN+rVV10", "program": "dft", "energy_above_hull_meV_per_atom": 0, "magnetic_order": "none"}, "notes_on_the_results": {"notes": ["By Löwdin's projections in the DFT code, Au's d orbitals hold 9.60 electrons, and dxy + dx²−y² − (dxz + dyz)/2 − dz² is −0.08, with z along the axis of Vzz. These counts move charge from anions to cations, so they compare only between sites with like neighbours, and to about 0.03 electron. A positive imbalance makes Vzz more positive, but uneven p orbitals, which aren't counted, often outweigh it.", "The gradient at Au is less sure than the known error says. Those of linear gold(I) were 11 to 38% too small, and those of square-planar gold(III) up to 1.9 mm/s off, most of all where the measured one is near zero.", "Where the asymmetry is near 1, Vzz's sign and axis say little.", "The remaining notes are on the crystal's structure and ground state.", "At its size, the gap in r²SCAN+rVV10 is typically 20 to 40% too narrow, by our tests, and can be under half the real one."]}, "run_times": {"this_property": ["r²SCAN+rVV10 single point with electric field gradients (24 atoms, 64 k-points): 1.7 min on 4 vCPUs (Intel Xeon).", "r²SCAN+rVV10 single point (24 atoms, 64 k-points): 31 s on 16 vCPUs (AMD EPYC).", "Together these used 15 vCPU-minutes."]}}